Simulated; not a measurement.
{"formula": "RbCu2VS4", "space_group": "Ama2", "property": "relaxed structure and ground state", "method": {"name": "vdW-DF3-opt2", "program": "VASP 6.6.1", "in_general": "The crystal is relaxed with density functional theory in VASP, a plane-wave PAW code, using vdW-DF3-opt2, a nonlocal van der Waals functional, with spin. DFT starts from a learned potential's guess (PET-MAD or PET-OMat) where that lies near the starting structure, and from the starting structure too where the guess goes far. A few collinear magnetic orders are tried wherever a moment survives, and the relaxation keeps the starting symmetry unless such an order lowers it. All this is at 0 K, for perfectly ordered crystals, without zero-point energy, spin–orbit coupling or a Hubbard U. VASP gives the energies, forces and stresses, and our own optimiser moves the atoms and the cell, with the stress corrected for the finite cutoff."}, "values": {"volume_Å3_per_atom": 22.07, "density_g_per_cm3": 3.68, "formation_energy_eV_per_atom": -0.881, "band_gap_eV": 1.08, "least_direct_gap_eV": 1.2, "magnetic_order": "none"}, "structure": {"cell": {"a": 7.293, "b": 18.012, "c": 5.376}, "sites": [["Rb", "4b", 0.25, 0.182, 0], ["Cu", "4a", 0, 0, 0.266], ["Cu", "4b", 0.25, 0.3926, 0.2455], ["V", "4b", 0.25, 0.3908, 0.7461], ["S", "4b", 0.25, 0.2937, 0.5105], ["S", "4b", 0.25, 0.4925, 0.5092], ["S", "8c", 0.0041, 0.3909, 0.9816]], "relaxed_in": "vdW-DF3-opt2", "starting_structure": "a measured one from the Crystallography Open Database", "before_relaxation": {"space_group": "Ama2", "cell": {"a": 7.382, "b": 18.187, "c": 5.413}, "sites": [["Rb", "4b", 0.25, 0.1822, 0], ["Cu", "4a", 0, 0, 0.2703], ["Cu", "4b", 0.25, 0.3943, 0.2479], ["V", "4b", 0.25, 0.3911, 0.7486], ["S", "4b", 0.25, 0.296, 0.5118], ["S", "4b", 0.25, 0.4924, 0.5159], ["S", "8c", 0.0076, 0.3908, 0.9807]]}}, "measured": ["Measured at an unlisted temperature: a = 7.382 Å, b = 18.187 Å and c = 5.413 Å (Tillinski et al., Acta Crystallographica C, 2001; COD 2011900). The relaxed volume is 2.8% smaller. In the measured cell, the relaxed fractional coordinates put every atom within 0.05 Å of its measured place."], "notes_on_the_results": {"notes": ["Relaxed RbCu₂VS₄: space group Ama2, 16 atoms in the primitive cell, 22.07 Å³ per atom, 3.68 g/cm³", "Neighbours: Rb has 9 S at 3.31 to 3.67 Å [2 more S at 4.17 Å]. Cu1 and Cu2 have 4 S at 2.28 to 2.29 Å and 2 V at 2.68 to 2.69 Å [CuS₄ tetrahedron, angles 103 to 119°]. V has 4 S (1 at 2.16, 2 at 2.19 and 1 at 2.23 Å) and 4 Cu (2 at 2.68 and 2 at 2.69 Å) [VS₄ tetrahedron]. S1 has 1 V at 2.16 Å, 1 Cu at 2.28 Å (V–S–Cu 75°) and 4 Rb (1 at 3.31, 1 at 3.40 and 2 at 3.67 Å). S2 has 1 V at 2.23 Å, 3 Cu at 2.29 Å and 1 Rb at 3.41 Å. S3 has 1 V at 2.19 Å, 2 Cu at 2.28 and 2.29 Å and 2 Rb at 3.44 and 3.60 Å. The shortest Cu–Cu distance is 3.65 Å.", "Formation energy: −0.881 eV per atom, from bcc Rb (space group Im-3m), fcc Cu (space group Fm-3m), bcc V (space group Im-3m) and orthorhombic S₈ (space group Fddd).", "Magnetism: no moments survive from a start with parallel spins.", "Band gap (vdW-DF3-opt2): 1.08 eV, indirect, from the zone-boundary point k = (0, 0.5, 0.5) to Γ. The least direct gap is 1.20 eV, at the zone-boundary point k = (0, 0.5, 0.5). Here k is in the reciprocal axes of the conventional cell."]}, "run_times": {"this_calculation": ["VASP, vdW-DF3-opt2 single point, 2 runs (16 atoms): 85 s (20 k-points, spin-polarised, light settings) and 2.1 min (72 k-points) on 32 vCPUs.", "The learned potential PET-OMat, finite-difference Hessian to precondition DFT's relaxation (16 atoms): 9 s on 4 vCPUs (AMD EPYC).", "VASP, vdW-DF3-opt2 relaxation (16 atoms, 20 k-points, 4 steps): 2.3 min on 32 vCPUs (AMD EPYC).", "VASP, vdW-DF3-opt2 single point with band energies (16 atoms, 36 k-points, bands at 113 k-points): 4.7 min on 32 vCPUs (AMD EPYC).", "Together these used 5.6 vCPU-hours."]}}